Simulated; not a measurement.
{"formula": "Pt2Ga2O7", "space_group": "Fd-3m", "property": "elastic stiffness", "method": {"name": "r²SCAN, from the stresses under strains of about 1% with the atoms relaxed, at 0 K", "program": "dft", "known_error": "In our tests of r²SCAN on semiconductors and insulators without moments, the bulk modulus was typically 6% from the measured one (167 crystals), and the shear modulus 4%, mostly too high (57)."}, "notes": ["The constants are the independent ones, in Voigt's notation.", "The first three moduli are a polycrystal's, as Hill's means of Reuss's and Voigt's bounds, and they give the sound speeds and the Debye temperature. The hydrostatic bulk modulus is a single crystal's, in the limit of zero pressure. The minimum conductivity is Cahill's estimate of what vibrations alone would carry in the same solid fully disordered, at high temperature, and isn't the crystal's.", "An elastically stable crystal can still have unstable vibrations.", "The values leave out spin–orbit coupling.", "The remaining notes are on the crystal's structure and ground state.", "In our tests on compounds of Rh, Ir, Pd, Pt or Au with oxygen or a halogen, the gap in r²SCAN was typically 30 to 50% narrower than HSE06's, which may itself be too wide."], "values": {"bulk_modulus_GPa": 225, "shear_modulus_GPa": 102, "young_modulus_GPa": 265, "poisson_ratio": 0.3, "elastically_stable": true, "elastic_constants_GPa": {"C11": 446, "C12": 115, "C44": 72.5}, "density_g_per_cm3": 9.44, "hydrostatic_bulk_modulus_GPa": 225, "bulk_modulus_bounds_GPa": [225, 225], "shear_modulus_bounds_GPa": [93.6, 110], "universal_anisotropy_index": 0.86, "bulk_over_shear_modulus": 2.21, "young_moduli_along_x_y_z_GPa": [399, 399, 399], "linear_compressibilities_along_x_y_z_per_TPa": [1.48, 1.48, 1.48], "longitudinal_sound_speed_km_per_s": 6.18, "transverse_sound_speed_km_per_s": 3.28, "mean_sound_speed_km_per_s": 3.67, "debye_temperature_K": 502, "minimum_lattice_thermal_conductivity_W_per_m_K": 1.5}, "structure": {"origin_choice": 2, "cell": {"a": 9.664}, "sites": [["Pt", "16c", 0, 0, 0], ["Ga", "16d", 0.5, 0.5, 0.5], ["O", "8b", 0.375, 0.375, 0.375], ["O", "48f", 0.3523, 0.125, 0.125]], "relaxed_in": "r²SCAN", "starting_structure": "a calculated one from the Alexandria database"}, "ground_state": {"method": "r²SCAN", "program": "dft", "energy_above_hull_meV_per_atom": 107, "magnetic_order": "none"}, "run_times": {"this_property": ["r²SCAN relaxation in a fixed cell for the elastic constants, 3 runs (22 atoms, 5×5×5 k-mesh): from 7 s (1 step) to 15 s (4 steps) on 16 vCPUs (AMD EPYC), summing to 36 s."]}}